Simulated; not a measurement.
{"formula": "MnGa", "space_group": "P4/mmm", "property": "vacancy", "of": {"defect": "Ga vacancy", "ends_as": "Mn on Ga's site, 4.8 Å from a vacancy of Mn", "charge": 0}, "method": {"name": "r²SCAN supercell, relaxed in a fixed cell", "program": "dft", "known_error": "In 25 pure metals the vacancy's energy was 0.3 eV from the measured one on average and up to 1.1 eV off; no alloy or metallic compound was checked, and of magnetic compounds only two oxides, whose O vacancies were 0.3 and 0.9 eV too high."}, "notes": ["It is in an antiferromagnetic supercell of 64 atoms that repeats every 10.7 Å.", "In the compound the chemical potential of Ga is at most its element's, and wherever it is lower, the vacancy costs less by as much.", "The remaining notes are on the crystal's structure and ground state.", "r²SCAN can give a metal moments that are too large, or that the real one lacks, and can choose the wrong order.", "r²SCAN's large moments on Mn made several metals' volumes over 5% too large in our tests."], "caution": "The crystal's structure or ground state is in some doubt; see the notes after the results.", "values": {"formation_energy_with_its_atom_put_in_its_element_eV": 1.44, "the_same_with_no_atom_moved_eV": 1.99, "element_as": "α-Ga (space group Cmce)", "change_of_net_moment_muB": null}, "structure": {"cell": {"a": 2.78, "c": 3.654}, "sites": [["Mn", "1a", 0, 0, 0], ["Ga", "1d", 0.5, 0.5, 0.5]], "relaxed_in": "r²SCAN", "starting_structure": "a calculated one from the Materials Project"}, "ground_state": {"method": "r²SCAN", "program": "dft", "energy_above_hull_meV_per_atom": 0, "magnetic_order": "antiferromagnetic"}, "notes_on_the_results": {"notes": ["Relaxing moves the nearest atoms: 8 Mn by 0.03 Å outwards on average; 4 Ga by 0.05 Å inwards on average. One Mn atom moves into the empty site and leaves its own, so the defect is an antisite, 4.8 Å from a vacancy of Mn. The distances that shorten by 0.4 Å or more, to under 3.6 Å, are 1 Mn–Mn from 4.59 to 2.63 Å, 1 Mn–Mn from 5.37 to 2.64 Å, 1 Mn–Mn from 6.65 to 2.64 Å, 1 Mn–Mn from 7.21 to 2.66 Å, 1 Mn–Mn from 3.93 to 2.78 Å, 1 Mn–Mn from 5.56 to 2.78 Å and 5 more, which may include new bonds.", "It has a net moment of 0.90 μB. A state with another net moment lies within 0.04 eV of this one, so its moment is unsure.", "A learned potential (PET-OMat) gave DFT its first guess, and found no other low minimum by pushing the atoms around this vacancy. The potential also relaxed nearby atoms of other elements into the empty site. Only its lowest result was a further starting structure for DFT, with one Mn moved in from 4.8 Å away, though the nearest Mn lies at 2.7 Å. That led to the lowest form. A form with the site still empty could persist behind a barrier, which wasn't calculated. Such a search can miss a still lower form. Also relaxed: the same site from its first guess, 0.50 eV higher (its largest move is Ga's 0.07 Å).", "The remaining notes are on the crystal's structure and ground state.", "Against the structure on which the magnetic orders were first compared, the lowest one's relaxation strains the crystal by up to 3.6%."]}, "run_times": {"this_property": ["The learned potential PET-OMat, relaxations of a supercell with a vacancy (63 atoms, 1 defect position): 27 s on 16 vCPUs (AMD EPYC).", "r²SCAN relaxation in a fixed cell, 4 runs (16 k-points, spin-polarised): from 62 s (63 atoms, 4 steps) to 4.5 min (64 atoms, 4 steps) on 16 vCPUs, summing to 12 min.", "r²SCAN single point, 4 runs (spin-polarised): from 6 s (4 atoms, 256 k-points) to 11 min (63 atoms, 16 k-points) on 4 vCPUs, summing to 22 min.", "r²SCAN single point, 2 runs (63 atoms, spin-polarised): 33 s (16 k-points) and 3.4 min (192 k-points) on 16 vCPUs (AMD EPYC).", "r²SCAN single point (63 atoms, 192 k-points, spin-polarised): 16 min on 32 vCPUs (Intel Xeon).", "Together these used 15 vCPU-hours.", "Its runs, timed or not, include those on the perfect crystal, but not any shared ones behind its element's energy.", "Besides those, the learned potential PET-OMat, relaxations with an atom of another element moved into the empty site: 5 min on 16 vCPUs (AMD EPYC), for 64 vacancies at once."]}}